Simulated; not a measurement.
{"formula": "Ca3SnF2", "space_group": "Cmcm", "property": "band gap", "method": {"name": "HSE06, without phonons or spin–orbit coupling, but for the values that name the coupling", "program": "dft", "known_error": "In our tests on 150 semiconductors to which it gave 1 to 4 eV, HSE06 missed the measured gap by 0.3 eV on average, and was up to about 1 eV too narrow in ionic ones."}, "notes": ["The change that spin–orbit coupling makes to the gap is from HSE06 made self-consistent with it.", "In our tests on 16 gaps under 4 eV, HSE06 with the coupling was 0.2 eV narrower than measured on average, and it can be 1 eV narrower in an ionic crystal."], "values": {"band_gap_eV": 1.46, "gap_type": "direct", "valence_top_at": "Γ", "conduction_bottom_at": "Γ", "least_direct_gap_eV": 1.46, "band_gap_with_spin_orbit_eV": 1.38, "least_direct_gap_with_spin_orbit_eV": 1.38}, "structure": {"cell": {"a": 8.976, "b": 11.615, "c": 5.262}, "sites": [["Ca", "4c", 0, 0.1114, 0.25], ["Ca", "8g", 0.2013, 0.3865, 0.25], ["Sn", "4c", 0, 0.6959, 0.25], ["F", "8e", 0.1529, 0, 0]], "relaxed_in": "r²SCAN", "starting_structure": "a calculated one from the Alexandria database"}, "ground_state": {"method": "r²SCAN", "program": "dft", "energy_above_hull_meV_per_atom": 8, "band_gap_eV": 1.27, "band_gap_with_spin_orbit_eV": 1.21, "magnetic_order": "none"}, "run_times": {"this_property": ["HSE06 single point with band energies (12 atoms, 54 k-points, bands at 5 k-points): 30 s on 16 vCPUs (AMD EPYC).", "HSE06 single point (12 atoms, 16 k-points): 8 s on 16 vCPUs (AMD EPYC).", "HSE06+SOC single point (12 atoms, 16 k-points): 48 s on 16 vCPUs (AMD EPYC).", "Together these used 23 vCPU-minutes."]}}